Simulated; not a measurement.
{"series": "The antiphase boundary on (1 1 0) in zinc-blende SiC, by normal strain", "what_changes": "the normal strain", "about": "These values are gathered from the members' own records, and the series may have further members that aren't given here. A pair of members is compared in the methods that have both. The methods disagree on it if two put it in opposite orders, each by more than any stated margin, and it's otherwise too close to tell if one is within that margin. Signs are counted likewise. A percentage is null where the mean size is within the margin. Agreement between methods doesn't show that they're right.", "quantities": [{"quantity": "the fault's energy, in mJ/m²", "methods_and_checks": [{"for": ["−3% of normal strain", "+3% of normal strain"], "about": "r²SCAN relaxed a member in the DFT code, with plane waves and PAW, and any other functional is a single point on that structure, scaled to its own volume but for HSE06 and TASK. The strain lies along the normal, with the plane's lattice held, and the crystal free to shear. Every functional's energy is at r²SCAN's constant normal stress, and counts the work done against that, which is most of the strain's effect, so their agreement on it says little. Boundaries of this sort haven't been checked against measurements. The effect of strain or of carriers hasn't been checked against measurements."}, {"for": ["none"], "about": "r²SCAN relaxed a member in the DFT code, with plane waves and PAW, and any other functional is a single point on that structure, scaled to its own volume but for HSE06 and TASK. Boundaries of this sort haven't been checked against measurements."}], "members": [{"member": "−3% of normal strain", "r2SCAN": 2409.0, "HSE06": 2317.0, "PBEsol": 2140.0, "LDA": 2205.0}, {"member": "none", "r2SCAN": 2264.0, "HSE06": 2180.0, "PBEsol": 2008.0, "LDA": 2073.0}, {"member": "+3% of normal strain", "r2SCAN": 2121.0, "HSE06": 2048.0, "PBEsol": 1878.0, "LDA": 1942.0}], "agreement": {"margin": 2.0, "all methods": {"on_each_member's_sign": {"agree": 3, "disagree": 0}, "on_each_pair's_order": {"agree": 3, "disagree": 0}}, "HSE06 against r2SCAN": {"on_each_member's_sign": {"agree": 3, "disagree": 0}, "on_each_pair's_order": {"agree": 3, "disagree": 0}, "mean_difference": -83.0, "mean_absolute_difference_as_percent_of_the_mean_size": 3.7, "mean_absolute_difference_in_changes_between_members_as_percent_of_their_mean_size": 6.6}, "PBEsol against r2SCAN": {"on_each_member's_sign": {"agree": 3, "disagree": 0}, "on_each_pair's_order": {"agree": 3, "disagree": 0}, "mean_difference": -256.0, "mean_absolute_difference_as_percent_of_the_mean_size": 11.3, "mean_absolute_difference_in_changes_between_members_as_percent_of_their_mean_size": 9.0}, "LDA against r2SCAN": {"on_each_member's_sign": {"agree": 3, "disagree": 0}, "on_each_pair's_order": {"agree": 3, "disagree": 0}, "mean_difference": -191.0, "mean_absolute_difference_as_percent_of_the_mean_size": 8.4, "mean_absolute_difference_in_changes_between_members_as_percent_of_their_mean_size": 8.7}}}, {"quantity": "the narrowing of the gap in the repeated cell, in eV", "methods_and_checks": [{"for": ["−3% of normal strain", "+3% of normal strain"], "about": "Repeating the fault confines an edge that it doesn't bind, which lessens a narrowing or makes it negative. A lone fault has no such part. r²SCAN relaxed a member in the DFT code, with plane waves and PAW, and any other functional is a single point on that structure, scaled to its own volume but for HSE06 and TASK. Against 12 measured falls of an exciton's energy at stacking faults, HSE06's narrowing had a median error of 23% (0.03 eV). It was within 15% for six of seven faults in 4H-SiC and 78% too large for the (4,1) fault, and 31 to 52% too small in GaN, ZnO and GaAs. Other boundaries' levels weren't checked. Cells half as long again moved five narrowings by 0.02 eV (14%) on average, and more than doubled 3C-SiC's, which is polar. The effect of strain or of carriers hasn't been checked against measurements."}, {"for": ["none"], "about": "Repeating the fault confines an edge that it doesn't bind, which lessens a narrowing or makes it negative. A lone fault has no such part. r²SCAN relaxed a member in the DFT code, with plane waves and PAW, and any other functional is a single point on that structure, scaled to its own volume but for HSE06 and TASK. Against 12 measured falls of an exciton's energy at stacking faults, HSE06's narrowing had a median error of 23% (0.03 eV). It was within 15% for six of seven faults in 4H-SiC and 78% too large for the (4,1) fault, and 31 to 52% too small in GaN, ZnO and GaAs. Other boundaries' levels weren't checked. Cells half as long again moved five narrowings by 0.02 eV (14%) on average, and more than doubled 3C-SiC's, which is polar."}], "members": [{"member": "−3% of normal strain", "HSE06": 0.803, "r2SCAN": 0.794, "TASK": 0.921}, {"member": "none", "HSE06": 0.84, "r2SCAN": 0.839, "TASK": 0.968}, {"member": "+3% of normal strain", "HSE06": 0.615, "r2SCAN": 0.605, "TASK": 0.715}], "agreement": {"margin": 0.01, "all methods": {"on_each_member's_sign": {"agree": 3, "disagree": 0}, "on_each_pair's_order": {"agree": 3, "disagree": 0}}, "r2SCAN against HSE06": {"on_each_member's_sign": {"agree": 3, "disagree": 0}, "on_each_pair's_order": {"agree": 3, "disagree": 0}, "mean_difference": -0.00667, "mean_absolute_difference_as_percent_of_the_mean_size": 0.9, "mean_absolute_difference_in_changes_between_members_as_percent_of_their_mean_size": 4.0}, "TASK against HSE06": {"on_each_member's_sign": {"agree": 3, "disagree": 0}, "on_each_pair's_order": {"agree": 3, "disagree": 0}, "mean_difference": 0.115, "mean_absolute_difference_as_percent_of_the_mean_size": 15.3, "mean_absolute_difference_in_changes_between_members_as_percent_of_their_mean_size": 12.4}}}]}